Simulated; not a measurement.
{"formula": "PaTaO5", "space_group": "C2/c", "property": "band gap", "method": {"name": "HSE06, without phonons or spin–orbit coupling, but for the values that name the coupling", "program": "dft", "known_error": "In our three tests on gaps that end in an empty f level, HSE06 without spin–orbit coupling lay 0 to 1.1 eV above the measured optical gap."}, "notes": ["The change that spin–orbit coupling makes to the gap is from HSE06 made self-consistent with it.", "Coordinates of k are in the reciprocal axes of the conventional cell.", "The remaining notes are on the crystal's structure and ground state.", "Few compounds of Pa have been made, so a missing competing phase is likelier than usual."], "structure": {"cell": {"a": 8.866, "b": 6.5, "c": 7.631, "beta": 115.43}, "sites": [["Pa", "4e", 0, 0.4582, 0.25], ["Ta", "4a", 0, 0, 0], ["O", "4e", 0, 0.0784, 0.25], ["O", "8f", 0.0107, 0.2995, 0.9675], ["O", "8f", 0.2467, 0.0234, 0.6268]], "relaxed_in": "r²SCAN", "starting_structure": "a calculated one from the Alexandria database"}, "values": {"band_gap_eV": 4.43, "gap_type": "direct", "valence_top_at": "Γ", "conduction_bottom_at": "Γ", "least_direct_gap_eV": 4.43, "band_gap_with_spin_orbit_eV": 4.37, "least_direct_gap_with_spin_orbit_eV": 4.37}, "ground_state": {"method": "r²SCAN", "program": "dft", "energy_above_hull_meV_per_atom": 0, "band_gap_eV": 3.18, "band_gap_with_spin_orbit_eV": 3.06, "magnetic_order": "none"}, "notes_on_the_results": {"notes": ["The conduction bands are as low at the zone-boundary point k = (1, 0, 0), to within 0.01 eV."]}, "run_times": {"this_property": ["HSE06 single point with band energies, 2 runs (14 atoms): 13 s (18 k-points, bands at 1 k-point) and 87 s (45 k-points, bands at 6 k-points) on 16 vCPUs.", "HSE06+SOC single point with band energies (14 atoms, 18 k-points, bands at 1 k-point): 2.5 min on 16 vCPUs (Intel Xeon).", "Together these used 66 vCPU-minutes."]}}